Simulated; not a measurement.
{"property": "hyperfine couplings of a paramagnetic defect, as ESR and ENDOR would see them", "host": "silicon", "formula": "Si", "defect": "Zn on a site of Si next to an interstitial Cr", "symbol": "Zn_Si–Cr_i", "charge": 0, "spin_S": "2", "method": "Every coupling is calculated by DFT, and not measured, in the plane-wave PAW program VASP 6.6.1 (a patched build), with the tensors as in Szász, Hornos, Marsman and Gali (Phys. Rev. B 88, 075202). Each is under its method's name: the screened hybrid HSE06; DD-PBE0, an unscreened hybrid with a share of 1/ε∞ = 0.089 of exact exchange (with ε∞ from HSE06 in our DFT code); the meta-GGA r²SCAN; or the GGA PBEsol. With less exact exchange a trapped carrier tends to spread further. The cell has 216 sites, on r²SCAN's lattice from our DFT code, with the Γ point alone, a cutoff of 400 eV and the PAW files Cr_pv, Si_GW and Zn_GW. The starting structure and the spin came from an earlier search over sites, shapes and spins, in r²SCAN and HSE06 in our DFT code. HSE06 relaxed it at that spin, aiming at forces under 0.05 eV/Å. Each method was then made self-consistent at that one structure and spin, from HSE06's orbitals. To show the one k-point's error, which is probably smaller in the hybrids, PBEsol was also run on a 2×2×2 Monkhorst–Pack mesh. The contact term includes VASP's perturbative term for the core's polarisation at Cr, which VASP finds with a GGA's potential in every method. It leaves out the frozen core's polarisation at Si and Zn. No zero-field splitting is given, since this method can't give one for spins on heavier atoms or on separate anions. The calculation is scalar-relativistic, with no spin–orbit coupling, and so has no g shift and no orbital term. It has no vibrations either. Nuclear spins, moments and abundances are from EasySpin's table, after Stone (IAEA INDC(NDS)-0658 and 0650). For Zn the quadrupole moment is from Stone's later table (INDC(NDS)-0833).", "lab_check": "For transition-metal guests' own nuclei, the method missed its check against 28 measured couplings: HSE06's median error in a coupling's size was 39%, with 8 within 30%. DD-PBE0's was 39%, r²SCAN's 51% and PBEsol's 48%. Even the 16 d³ and d⁵ ions of V to Fe, which have little orbital moment, were all too small in size in HSE06, by 30 to 57%. The 5 d⁷ and d⁸ ions of Co, Ni and Cu, whose orbital term is left out, were all too large, by 15 to 216%. For nuclei other than transition-metal guests' own, the method passed its check against 73 measured couplings of 45 centres: HSE06's median error in a coupling's size was 7%, with 65 within 30%. DD-PBE0's was 7%, r²SCAN's 10% and PBEsol's 19%. HSE06's median error in 16 measured quadrupole couplings' sizes was 8%, and 58 of 71 centres had the point group of their source's model. Signs weren't checked, and many of the measured values were read from abstracts or from others' tables. Another 8 measured centres have no finished calculation.", "known_error": "In tests in HSE06 on a few centres, the largest coupling of the atom with the most spin changed by up to 7% in a cell twice as large (5 centres, in SiC, AlN, Si₃N₄ and HfO₂), by up to 3% with a higher cutoff and finer grids (9 centres), and by under 1% when relaxed further (10). In the first two of those tests, weaker couplings changed by up to 11% and 6%. All of those were at the Γ point. For five more centres in smaller cells of InGaZnO₄, In₂O₃ and ZnO, three of them at a mean-value point, the higher cutoff and finer grids changed none by over 4%. In narrower gaps the spin reaches further, and the errors are larger: for Se⁺ in Si, in PBEsol, 512 sites on a mesh changed the nearest Si's coupling by about 20%, and a weaker one by over a factor of two. Each PAW file was tested on a few small radicals or free ions, against all-electron X2C in PySCF in the same functional, with the coupling's operator by our own code. Each isotope below has VASP's error in a for the worst test with s-like spin, and for the worst with pure p or d spin, whose a comes from polarisation alone, where there was such a test. Those errors are percentages of the all-electron HSE06 value, and a positive one lies on the side away from zero. With p or d spin, much of r²SCAN's and PBEsol's difference from HSE06 in a is this error in the core's treatment, so b and the atoms' spins compare the functionals more fairly. The field gradients weren't tested in that way. Quadrupole couplings of B, Zn, Ga, Ge and In may be somewhat off. Searching 61 defects again, with three times the random moves, found a lower state at 7 of their 183 stable charges (4%).", "definitions": "Couplings are for H = S·A·I, with the state's whole spin S, and include the sign of the isotope's magnetic moment. The isotropic part a is the contact term. The axial part b is half of the dipolar principal value of largest size, so an axial tensor has a + 2b along its axis and a − b across it. At g = 2, 28.0 MHz splits a line by 1 mT. Vzz is the electric field gradient's principal value of largest size, and η is |Vxx − Vyy|/|Vzz|. In the methods other than HSE06, b and Vzz are from the principal values whose axes lie nearest to HSE06's. An atom's spin is the net spin, in electrons, of all the space that is nearer to it than to any other atom, so a vacancy's is shared among its neighbours. The parts by angular momentum are those within its PAW sphere, which misses much of a diffuse orbital and can take in some of a neighbour's. Places are in Å from the defect's middle. They and the axes are in the Cartesian frame of the primitive cell below. A small v is a vacancy.", "notes": ["Spin lies in the d shell of Cr. Except in high-spin d⁵ and octahedral d³, the missing orbital term can change its couplings by up to a factor of three, or even their sign."], "structure_in_HSE06": {"in_words": "One Zn lies on a 4-fold site of Si, with 4 Si at 2.28 to 2.53 Å and 1 Cr at 2.45 Å. One Cr lies between the sites, with 1 Zn at 2.45 Å and 9 Si at 2.54 to 2.84 Å. Those two atoms are 2.45 Å apart.", "atoms_as_element_x_y_z_spin": ["Zn -0.69 -0.69 -0.75 -0.04", "Cr 0.69 0.69 0.75 3.73", "Si -2.04 -2.04 -2.00 -0.01", "Si 0.81 0.81 -1.95 0.05", "Si -1.92 0.80 0.88 -0.05", "Si 0.80 -1.92 0.88 -0.05", "Si 2.21 -0.64 2.29 0.06", "Si -0.64 2.21 2.29 0.06", "Si 2.21 2.21 -0.63 0.05", "Si 3.50 0.79 0.81 0.03", "Si 0.79 3.50 0.81 0.03", "Si 0.78 0.78 3.59 0.04"]}, "spin_on_all_atoms_by_element": {"HSE06": {"Cr": 3.73, "Si": 0.31, "Zn": -0.04}, "DD-PBE0": {"Cr": 3.4, "Si": 0.61, "Zn": -0.01}, "r²SCAN": {"Cr": 3.49, "Si": 0.54, "Zn": -0.03}, "PBEsol": {"Cr": 2.94, "Si": 1.06, "Zn": 0.0}, "PBEsol on the mesh": {"Cr": 3.1, "Si": 0.9, "Zn": 0.0}}, "isotopes": {"⁵³Cr": {"I": "3/2", "γ/2π_MHz/T": -2.411, "Q_barn": -0.15, "natural_abundance_percent": 9.501, "tests_on_radicals": {"with pure d spin": {"all_electron_a_in_HSE06_MHz": 62.9, "VASP's_error_percent": {"HSE06": 1, "r²SCAN": 27, "PBEsol": 7}}}}, "⁶⁷Zn": {"I": "5/2", "γ/2π_MHz/T": 2.669, "Q_barn": 0.122, "natural_abundance_percent": 4.1, "tests_on_radicals": {"with s-like spin": {"all_electron_a_in_HSE06_MHz": 577, "VASP's_error_percent": {"HSE06": -2, "r²SCAN": -1, "PBEsol": 0}}, "VASP's_error_in_b_in_HSE06_percent": 3}}, "²⁹Si": {"I": "1/2", "γ/2π_MHz/T": -8.465, "natural_abundance_percent": 4.6832, "tests_on_radicals": {"with s-like spin": {"all_electron_a_in_HSE06_MHz": -416, "VASP's_error_percent": {"HSE06": 1, "r²SCAN": -5, "PBEsol": 2}}, "with pure p spin": {"all_electron_a_in_HSE06_MHz": -145, "VASP's_error_percent": {"HSE06": 3, "r²SCAN": -15, "PBEsol": 8}}, "VASP's_error_in_b_in_HSE06_percent": -1}}}, "about_the_shells": "No symmetry was imposed on the runs. The approximate point group has those of the crystal's operations that keep the nearby atoms within 0.07 Å (0.2 Å in a flexible network, if its bonds match), and the main spins and their couplings within 15%, in HSE06 or on a mesh if one was run. Spins and tensors are averaged over it, since the supercell and its k-point often have less symmetry than the defect. Where they split like nuclei by more than that, the group found is too low. A shell is the nuclei of one element that lie about as far from the defect's middle and whose principal values match within about 5% of the largest, by symmetry or by chance. Its values are their mean, and its place, neighbours and axis are those of one of them. Only the defect's own atoms, those with the most spin and the most strongly coupled are given, and none that lies nearly as close to the defect's image in the next cell. The values are for one frozen structure, whose spin can be gathered on fewer atoms than ESR finds. A real centre that hops or tunnels between like distortions shows their average, and one on another of the host's sites may differ.", "approximate_point_group": "Cs", "shells": [{"nucleus": "⁵³Cr", "count": 1, "role": "the defect's own and the one with the most spin in HSE06", "place_Å": "0.69 0.69 0.75", "neighbours": "1 Zn at 2.45 Å and 9 Si at 2.54 to 2.84 Å", "spin_on_each_atom": {"HSE06": 3.725, "DD-PBE0": 3.404, "r²SCAN": 3.488, "PBEsol": 2.936, "PBEsol on the mesh": 3.101}, "spin_in_its_sphere_in_HSE06": {"s": 0.038, "p": 0.039, "d": 3.481}, "isotropic_a_MHz": {"HSE06": 16.1, "DD-PBE0": 13.6, "r²SCAN": 4.33, "PBEsol": 11.5, "PBEsol on the mesh": 12.6}, "core's_part_of_a_in_HSE06_MHz": 49.8, "axial_b_MHz": {"HSE06": -2.84, "DD-PBE0": -2.62, "r²SCAN": -2.27, "PBEsol": -2.1, "PBEsol on the mesh": -2.14}, "principal_values_in_HSE06_MHz": [19.2, 18.6, 10.4], "axis_of_b_in_HSE06": "-0.18 -0.18 0.97", "quadrupole_coupling_eQVzz/h_MHz": {"HSE06": 15.3, "DD-PBE0": 12.2, "r²SCAN": 11.1, "PBEsol": 7.51, "PBEsol on the mesh": 7.97}, "η_in_HSE06": 0.65}, {"nucleus": "⁶⁷Zn", "count": 1, "role": "the defect's own", "place_Å": "-0.69 -0.69 -0.75", "from_the_nearest_atom_with_the_most_spin_Å": 2.45, "neighbours": "4 Si at 2.28 to 2.53 Å and 1 Cr at 2.45 Å", "spin_on_each_atom": {"HSE06": -0.037, "DD-PBE0": -0.015, "r²SCAN": -0.025, "PBEsol": 0.004, "PBEsol on the mesh": -0.001}, "spin_in_its_sphere_in_HSE06": {"s": -0.003, "p": -0.027, "d": 0.005}, "isotropic_a_MHz": {"PBEsol": 2.37, "PBEsol on the mesh": -0.09}, "axial_b_MHz": {"HSE06": -1.51, "DD-PBE0": -1.32, "r²SCAN": -1.39, "PBEsol": -1.06, "PBEsol on the mesh": -0.96}, "principal_values_in_HSE06_MHz": [-5.12, -0.7, -0.49], "axis_of_b_in_HSE06": "0.71 -0.71 0.00", "quadrupole_coupling_eQVzz/h_MHz": {"HSE06": -30.7, "DD-PBE0": -31.3, "r²SCAN": -31.3, "PBEsol": -32.2, "PBEsol on the mesh": -30.8}, "η_in_HSE06": 0.77}, {"nucleus": "²⁹Si", "count": 2, "place_Å": "-1.92 0.80 0.88", "from_the_nearest_atom_with_the_most_spin_Å": 2.61, "neighbours": "3 Si at 2.34 to 2.36 Å, 1 Zn at 2.53 Å and 1 Cr at 2.61 Å", "spin_on_each_atom": {"HSE06": -0.049, "DD-PBE0": -0.016, "r²SCAN": -0.027, "PBEsol": 0.014, "PBEsol on the mesh": 0.012}, "spin_in_its_sphere_in_HSE06": {"s": -0.01, "p": -0.031, "d": 0.003}, "isotropic_a_MHz": {"HSE06": 21.8, "DD-PBE0": 16.3, "r²SCAN": 18.4, "PBEsol": 12.4, "PBEsol on the mesh": 11.9}, "axial_b_MHz": {"HSE06": 2.96, "DD-PBE0": 2.45, "r²SCAN": 2.74, "PBEsol": 2.08, "PBEsol on the mesh": 1.83}, "principal_values_in_HSE06_MHz": [27.7, 20.2, 17.5], "axis_of_b_in_HSE06": "0.81 -0.46 -0.38"}, {"nucleus": "²⁹Si", "count": 1, "place_Å": "2.21 2.21 -0.63", "from_the_nearest_atom_with_the_most_spin_Å": 2.55, "neighbours": "4 Si at 2.33 to 2.41 Å and 1 Cr at 2.55 Å", "spin_on_each_atom": {"HSE06": 0.053, "DD-PBE0": 0.069, "r²SCAN": 0.064, "PBEsol": 0.085, "PBEsol on the mesh": 0.084}, "spin_in_its_sphere_in_HSE06": {"s": -0.004, "p": 0.004, "d": 0.009}, "isotropic_a_MHz": {"HSE06": 9.75, "DD-PBE0": 8.96, "r²SCAN": 9.87, "PBEsol": 6.5, "PBEsol on the mesh": 6.09}, "axial_b_MHz": {"HSE06": 0.7, "DD-PBE0": 0.83, "r²SCAN": 0.83, "PBEsol": 0.94, "PBEsol on the mesh": 0.88}, "principal_values_in_HSE06_MHz": [11.2, 9.62, 8.49]}, {"nucleus": "²⁹Si", "count": 1, "place_Å": "3.57 3.57 -1.95", "from_the_nearest_atom_with_the_most_spin_Å": 4.88, "neighbours": "4 Si at 2.33 to 2.36 Å", "spin_on_each_atom": {"HSE06": 0.021, "DD-PBE0": 0.027, "r²SCAN": 0.024, "PBEsol": 0.032, "PBEsol on the mesh": 0.032}, "spin_in_its_sphere_in_HSE06": {"s": 0.004, "p": 0.006, "d": 0.001}, "isotropic_a_MHz": {"HSE06": -9.28, "DD-PBE0": -10.6, "r²SCAN": -11.1, "PBEsol": -10.9, "PBEsol on the mesh": -11.1}, "axial_b_MHz": {"HSE06": -0.74, "DD-PBE0": -0.9, "r²SCAN": -0.84, "PBEsol": -0.99, "PBEsol on the mesh": -0.93}, "principal_values_in_HSE06_MHz": [-10.8, -8.54, -8.52], "axis_of_b_in_HSE06": "-0.57 -0.57 0.59"}, {"nucleus": "²⁹Si", "count": 2, "place_Å": "-0.64 2.21 2.29", "from_the_nearest_atom_with_the_most_spin_Å": 2.54, "neighbours": "4 Si at 2.33 to 2.42 Å and 1 Cr at 2.54 Å", "spin_on_each_atom": {"HSE06": 0.064, "DD-PBE0": 0.08, "r²SCAN": 0.078, "PBEsol": 0.099, "PBEsol on the mesh": 0.091}, "spin_in_its_sphere_in_HSE06": {"s": -0.003, "p": 0.009, "d": 0.007}, "isotropic_a_MHz": {"HSE06": 7.35, "DD-PBE0": 7.06, "r²SCAN": 7.2, "PBEsol": 5.11, "PBEsol on the mesh": 5.14}, "axial_b_MHz": {"HSE06": 0.92, "DD-PBE0": 1.07, "r²SCAN": 1.11, "PBEsol": 1.25, "PBEsol on the mesh": 1.08}, "principal_values_in_HSE06_MHz": [9.18, 6.85, 6.02], "axis_of_b_in_HSE06": "0.68 -0.44 -0.59"}, {"nucleus": "²⁹Si", "count": 2, "place_Å": "-1.97 3.58 3.61", "from_the_nearest_atom_with_the_most_spin_Å": 4.86, "neighbours": "4 Si at 2.33 to 2.36 Å", "spin_on_each_atom": {"HSE06": 0.007, "DD-PBE0": 0.015, "r²SCAN": 0.011, "PBEsol": 0.025, "PBEsol on the mesh": 0.023}, "spin_in_its_sphere_in_HSE06": {"s": 0.002, "p": -0.001, "d": 0.001}, "isotropic_a_MHz": {"HSE06": -5.91, "DD-PBE0": -7.26, "r²SCAN": -7.64, "PBEsol": -8.59, "PBEsol on the mesh": -8.16}, "axial_b_MHz": {"HSE06": -0.19, "DD-PBE0": -0.39, "r²SCAN": -0.29, "PBEsol": -0.61, "PBEsol on the mesh": -0.55}, "principal_values_in_HSE06_MHz": [-6.29, -5.77, -5.68], "axis_of_b_in_HSE06": "-0.51 0.65 0.57"}, {"nucleus": "²⁹Si", "count": 1, "place_Å": "0.81 0.81 -1.95", "from_the_nearest_atom_with_the_most_spin_Å": 2.7, "neighbours": "3 Si at 2.34 to 2.38 Å, 1 Zn at 2.43 Å and 1 Cr at 2.70 Å", "spin_on_each_atom": {"HSE06": 0.053, "DD-PBE0": 0.068, "r²SCAN": 0.066, "PBEsol": 0.072, "PBEsol on the mesh": 0.065}, "spin_in_its_sphere_in_HSE06": {"s": 0.001, "p": 0.01, "d": 0.003}, "isotropic_a_MHz": {"PBEsol": 2.15, "PBEsol on the mesh": -0.04}, "axial_b_MHz": {"HSE06": -2.14, "DD-PBE0": -2.47, "r²SCAN": -2.59, "PBEsol": -2.62, "PBEsol on the mesh": -2.29}, "principal_values_in_HSE06_MHz": [-6.0, 0.7, 0.15], "axis_of_b_in_HSE06": "0.71 0.71 0.04"}], "agreement_between_methods": {"about": "Each is against HSE06. The overlap is 1 − Σ|s − s′|/Σ(|s| + |s′|) over all atoms, and is 1 where their spins are the same. The counts and the mean are over the shells above that have a principal value of 5 MHz or more in HSE06, and the mean is of the changes' sizes, in the principal value whose axis lies nearest to that of HSE06's largest.", "DD-PBE0": {"overlap_of_the_atoms'_spins": 0.93, "shells_with_the_same_sign_of_a": "8 of 8", "same_strongest_shell": true, "mean_change_in_the_largest_principal_value_percent": 17}, "r²SCAN": {"overlap_of_the_atoms'_spins": 0.94, "shells_with_the_same_sign_of_a": "8 of 8", "same_strongest_shell": true, "mean_change_in_the_largest_principal_value_percent": 22}, "PBEsol": {"overlap_of_the_atoms'_spins": 0.82, "shells_with_the_same_sign_of_a": "6 of 8", "same_strongest_shell": true, "mean_change_in_the_largest_principal_value_percent": 43}}, "host_crystal": {"space_group": "Fd-3m", "primitive_cell_Å": ["0.0000 2.7221 -2.7221", "-2.7221 -2.7221 0.0000", "0.0000 2.7221 2.7221"], "supercell_matrix": [[-3, -6, -3], [-3, 0, 3], [-3, 0, -3]], "nearest_image_Å": 16.3}, "run_times": ["a rough start in PBEsol or PBEsol+U, an HSE06 relaxation, and the couplings in HSE06 and then in the three other methods, and in PBEsol on a mesh, in VASP (217 atoms): 10,591 s on 32 vCPUs (AMD EPYC)."]}